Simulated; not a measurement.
{"formula": "TlMnGeSe3", "space_group": "P2_1/m", "property": "relaxed structure and formation energy", "method": {"name": "r²SCAN+rVV10", "program": "our DFT code"}, "notes": ["A learned potential took the relaxation's first steps, and DFT finished it. No distortion of lower symmetry was looked for, except any that an order of spins or orbitals brings, so the crystal may be unstable against one.", "The values with spin–orbit coupling rest on a further run, with no atom moved and the spins started along c. All the others leave it out. In our tests on six compounds, our DFT code and VASP differed by 0.01 eV per atom on average in the coupling's effect on the formation energy.", "The hull is built from a list of measured and predicted phases of these elements, in the same method. Most of those were relaxed by a learned potential and then loosely by DFT, which in a few left the potential's cell as it was.", "In our tests the cohesive energies of 22 transition metals missed by 0.4 eV per atom on average, and a compound carries its elements' errors in proportion.", "Without spin–orbit coupling, which lowers free atoms of Tl, Pb, Bi and Po, the cohesive energy is too high.", "The states at the Fermi level are averaged over about 0.1 eV.", "A label such as Se1 counts that element's sites, in the structure's order.", "Our list of phases has no other structure of this formula, so none was compared.", "Without a U, r²SCAN+rVV10 can turn an insulating sulfide or selenide with moments into a metal, as r²SCAN did GaV₄S₈ in our tests, though most such metals had no gap in HSE06 either.", "r²SCAN+rVV10 can give a metal moments that are too large, or that the real one lacks, and can choose the wrong order."], "caution": "Some of these results are doubtful; see the notes after them.", "values": {"formation_energy_eV_per_atom": -0.518, "energy_above_hull_meV_per_atom": 56, "cohesive_energy_eV_per_atom": 3.52, "band_gap_eV": 0.0, "states_at_fermi_level_per_eV_per_atom": 0.33, "unenhanced_sommerfeld_coefficient_mJ_per_K2_per_mol_of_atoms": 0.78, "density_g_per_cm3": 6.18, "volume_Å3_per_atom": 25.5, "magnetic_order": "antiferromagnetic", "kind_of_order_is_decided_in_this_method": true, "net_moment_μB_per_formula_unit": 0.0, "formation_energy_with_spin_orbit_eV_per_atom": -0.494, "band_gap_with_spin_orbit_eV": 0.0, "states_at_fermi_level_with_spin_orbit_per_eV_per_atom": 0.33, "dimensions_of_bonding": 3, "is_polar": false, "nearest_neighbours_Å": {"Ge–Se": 2.44, "Mn–Se": 2.52, "Tl–Se": 3.23}, "neighbours": {"Tl": "7 Se at 3.23 to 3.49 Å, 1 Ge at 3.59 Å and 2 Tl at 3.60 Å", "Mn": "6 Se (5 at 2.52 to 2.59 and 1 at 3.42 Å) and 2 Mn at 3.34 Å", "Ge": "3 Se (1 at 2.44 and 2 at 2.49 Å) and 2 Ge at 2.79 Å [GeSe₃, with angles of 93 and 104°]", "Se1": "1 Ge at 2.44 Å, 2 Mn at 2.55 Å and 2 Tl at 3.48 Å", "Se2": "3 Mn (2 at 2.52 and 1 at 2.59 Å) and 2 Tl at 3.23 Å", "Se3": "2 Ge at 2.49 Å (93° apart), 3 Tl (1 at 3.29 and 2 at 3.49 Å) and 1 Mn at 3.42 Å"}, "shortest_distances_of_other_pairs_Å": {"Mn–Ge": 3.79, "Tl–Mn": 3.94}, "lowest_mixture_of_other_formulas": [{"formula": "Tl2MnGeSe4", "space_group": "I-42m", "share_of_atoms": 0.667, "formation_energy_eV_per_atom": -0.568, "structure_is_from": "our own calculations"}, {"formula": "MnSe", "space_group": "P6_3/mmc", "share_of_atoms": 0.167, "formation_energy_eV_per_atom": -0.93, "structure_is_from": "the Materials Project"}, {"formula": "GeSe", "space_group": "R-3m", "share_of_atoms": 0.167, "formation_energy_eV_per_atom": -0.242, "structure_is_from": "Alexandria"}], "energy_above_that_mixture_meV_per_atom": 56}, "structure": {"cell": {"a": 8.172, "b": 3.6, "c": 11.272, "beta": 112.69}, "sites": [["Tl", "2e", 0.2263, 0.25, 0.2662], ["Mn", "2e", 0.6065, 0.25, 0.1322], ["Ge", "2e", 0.1391, 0.25, 0.5547], ["Se", "2e", 0.1563, 0.25, 0.7754], ["Se", "2e", 0.6237, 0.25, 0.9071], ["Se", "2e", 0.6522, 0.25, 0.447]], "relaxed_in": "r²SCAN+rVV10", "before_relaxation": {"source": "a calculated one from the Alexandria database", "space_group": "P2_1/m", "cell": {"a": 8.356, "b": 3.788, "c": 10.215, "beta": 107.23}, "sites": [["Tl", "2e", 0.2178, 0.25, 0.26], ["Mn", "2e", 0.6361, 0.25, 0.1528], ["Ge", "2e", 0.1334, 0.25, 0.5605], ["Se", "2e", 0.1351, 0.25, 0.8049], ["Se", "2e", 0.5889, 0.25, 0.8956], ["Se", "2e", 0.6499, 0.25, 0.4099]]}}, "notes_on_the_results": {"notes": ["The crystal's relaxation moved far from the starting structure.", "Through its 7 Se, Tl shares faces with 2 Tl and 1 Mn, edges with 2 Tl, 1 Mn and 1 Ge, and corners with 8 Mn and 6 Ge. Through its 6 Se, Mn shares a face with 1 Tl, edges with 1 Tl, 4 Mn and 2 Ge, and corners with 8 Tl. Through its 3 Se, Ge shares edges with 1 Tl and 2 Mn, and corners with 6 Tl and 2 Ge (Ge–Se–Ge 93°).", "The formation energy is relative to hcp Tl, antiferromagnetic δ-Mn (lower in r²SCAN+rVV10 than its usual form), diamond Ge and trigonal Se.", "The GeSe in the mixture lies 29 meV per atom below a measured form, which is in space group Pnma (COD 1528768)."], "on_the_method": {"known_error": "On compounds with a large volume per atom in our tests, it missed measured formation enthalpies by 0.06 eV per atom and volumes by 1.7% on average. Its competing phases and elements may have used any of our builds. Put on one zero, their energies agreed within 0.13 meV per atom in nine of ten, but about one magnetic run in fifty ended in another state."}}, "run_times": {"relaxation_and_ground_state": ["The learned potential PET-OMat, first guess at the structure, which DFT may not use (12 atoms): 7 s on 4 vCPUs (AMD EPYC).", "Our DFT code, r²SCAN+rVV10 single point (12 atoms, 36 k-points, spin-polarised): 20 s on 4 vCPUs (Intel Xeon).", "Our DFT code, r²SCAN+rVV10 single point, 29 runs (spin-polarised): from 11 s (12 atoms, 168 k-points, light settings) to 43 s (48 atoms, 42 k-points, light settings) on 16 vCPUs, summing to 11 min.", "Our DFT code, r²SCAN+rVV10 relaxation, 8 runs (spin-polarised): from 62 s (12 atoms, 140 k-points, 9 steps) to 6.0 min (24 atoms, 60 k-points, 16 steps) on 16 vCPUs (Intel Xeon), summing to 20 min.", "Our DFT code, r²SCAN+rVV10 single point with band energies (24 atoms, 140 k-points, bands at 141 k-points, spin-polarised): 3.7 min on 16 vCPUs (Intel Xeon).", "Our DFT code, r²SCAN+rVV10 single point with density of states (24 atoms, 32 k-points, 256-point k-mesh for the density of states, spin-polarised): 88 s on 16 vCPUs (Intel Xeon).", "Our DFT code, r²SCAN+rVV10+SOC single point with density of states (24 atoms, 32 k-points, 256-point k-mesh for the density of states): 3.2 min on 16 vCPUs (Intel Xeon).", "Together these used 11 vCPU-hours."]}}